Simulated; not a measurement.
{"formula": "HfMnPt2", "space_group": "P4/mmm", "property": "orbital make-up of the electronic states", "method": {"name": "r²SCAN, with Löwdin's projections of the states", "program": "our DFT code", "known_error": "In our tests on 61 crystals, our DFT code and VASP agreed within 0.05 eV on a centre and 1 point on a share nine times in ten, but another choice of orbitals often changes a share by 10 to 60% of itself, and typically moves a centre by 0.1 eV, or by 0.3 for an early metal's d and 0.7 for a metal's p."}, "notes": ["Our DFT code projects the states on free atoms' orbitals, made orthogonal by Löwdin's method, and our own script averages over energy, so counts and shares are approximate.", "A shell's centre is the mean energy of the middle 80% of its filled states, over all its element's atoms, and its marks are the means around their 10% and 90% points. Its count includes its share of the bonds, so a formally empty shell has one too.", "Energies are from the Fermi level, and states are counted down to −12 eV, or −17 for Hf 5d. A shell may have gaps between its marks, so its centre is a mean and needn't be a level. Weight in a distant band can pull a mark far out, and the centre too.", "Densities of states are of both spins, and are converged to about 5%, except beside narrow peaks and in dips. Those at the Fermi level are averaged over about 0.1 eV, so beside a steep edge they take in its tail.", "The rest of the states lies in shells that aren't named, such as most elements' outer s, or in no orbital, as between the atoms. Most metals' empty p shells aren't projected on, so their neighbours' counts and shares take in part of that weight.", "These states are calculated without spin–orbit coupling, which would split Hf 5d and Pt 5d.", "The remaining notes are on the crystal's structure and ground state.", "r²SCAN can give a metal moments that are too large, or that the real one lacks, and can choose the wrong order."], "values": {"filled_shells": {"Hf 5d": {"electrons_per_atom": 3.0, "centre_eV": -3.76, "lower_mark_eV": -6.2, "upper_mark_eV": -0.7}, "Mn 3d": {"electrons_per_atom": 5.5, "centre_eV": -3.32, "lower_mark_eV": -5.4, "upper_mark_eV": -1.6}, "Pt 5d": {"electrons_per_atom": 9.0, "centre_eV": -4.14, "lower_mark_eV": -5.8, "upper_mark_eV": -2.2}}, "states_at_the_fermi_level_per_eV_per_atom": 0.44, "mean_states_per_eV_per_atom_in_ranges_from_the_fermi_level": {"−1.5 to 0 eV": 0.36, "−0.3 to 0 eV": 0.4, "0 to 0.3 eV": 0.5, "0 to 1.5 eV": 0.8}, "shares_at_the_fermi_level_percent": {"Hf 5d": 32, "Mn 3d": 24, "Pt 5d": 19, "the rest": 26}, "states_at_the_fermi_level_per_eV_per_atom_of_its_element": {"Hf 5d": 0.56, "Mn 3d": 0.41, "Pt 5d": 0.16}}, "structure": {"cell": {"a": 3.401, "c": 5.732}, "sites": [["Hf", "1a", 0, 0, 0], ["Mn", "1b", 0, 0, 0.5], ["Pt", "2h", 0.5, 0.5, 0.2561]], "relaxed_in": "r²SCAN", "starting_structure": "a calculated one from the Alexandria database"}, "ground_state": {"method": "r²SCAN", "program": "our DFT code", "energy_above_hull_meV_per_atom": 67, "magnetic_order": "ferromagnetic"}, "notes_on_the_results": {"notes": ["Within 1.5 eV of the Fermi level the density of states, per eV and atom and averaged over about 0.1 eV, is highest (0.98) at +1.20 eV. Within 1.5 eV of the Fermi level it is lowest (0.29) at −1.25 eV."]}, "run_times": {"this_property": ["Our DFT code, r²SCAN single point with density of states (4 atoms, 600 k-points, 4,332-point k-mesh for the density of states, spin-polarised): 1.8 min on 4 vCPUs (Intel Xeon).", "Our DFT code, r²SCAN single point with density of states (4 atoms, 2,560 k-points, 4,332-point k-mesh for the density of states, spin-polarised): 50 s on 16 vCPUs (Intel Xeon).", "Together these used 21 vCPU-minutes."]}}